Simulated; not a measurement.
{"formula": "CaIr4In2Sn4", "space_group": "I-42m", "property": "relaxed structure and formation energy", "method": {"name": "r²SCAN", "program": "our DFT code", "known_error": "On alloys and other crystals with few anions or none in our tests, it missed measured formation enthalpies by 0.05 eV per atom and volumes by 1.5% on average. Its competing phases and elements may have used any of our builds. Put on one zero, their energies agreed within 0.13 meV per atom in nine of ten, but about one magnetic run in fifty ended in another state."}, "notes": ["A learned potential took the relaxation's first steps, and DFT finished it. No distortion of lower symmetry was looked for, except any that an order of spins or orbitals brings, so the crystal may be unstable against one.", "The values with spin–orbit coupling rest on a further run, with no atom moved. All the others leave it out. In our tests on six compounds, our DFT code and VASP differed by 0.01 eV per atom on average in the coupling's effect on the formation energy.", "The hull is built from a list of measured and predicted phases of these elements, in the same method. Most of those were relaxed by a learned potential and then loosely by DFT, which in a few left the potential's cell as it was.", "In our tests the cohesive energies of 22 transition metals missed by 0.4 eV per atom on average, and a compound carries its elements' errors in proportion.", "The formation energy is relative to fcc Ca, fcc Ir, tetragonal In and grey Sn.", "Our list of phases has no other structure of this formula, so none was compared.", "r²SCAN puts grey tin, the reference for Sn, about 0.1 eV per atom too far below white tin, the metal (against the real difference in Mehl et al., arXiv:2010.07168). So a metal's formation energy can be about 0.1 eV too high for each Sn atom, as our fit to measured intermetallics also finds, with a wide scatter. That changes its energy above the hull only where elemental Sn is a competing phase."], "caution": "Some of these results are doubtful; see the notes after them.", "structure": {"cell": {"a": 6.998, "c": 9.658}, "sites": [["Ca", "2a", 0, 0, 0], ["Ir", "8i", 0.17, 0.17, 0.417], ["In", "4c", 0, 0.5, 0], ["Sn", "8i", 0.1766, 0.1766, 0.7029]], "relaxed_in": "r²SCAN", "before_relaxation": {"source": "a calculated one, made by putting other elements into a structure from the Materials Project or the Crystallography Open Database and relaxing it with the learned potential PET-OMat", "space_group": "I-42m", "cell": {"a": 7.092, "c": 9.699}, "sites": [["Ca", "2a", 0, 0, 0], ["Ir", "8i", 0.1747, 0.1747, 0.4191], ["In", "4c", 0, 0.5, 0], ["Sn", "8i", 0.1746, 0.1746, 0.7023]]}}, "values": {"formation_energy_eV_per_atom": -0.473, "energy_above_hull_meV_per_atom": 0, "cohesive_energy_eV_per_atom": 4.87, "band_gap_eV": 0.0, "states_at_fermi_level_per_eV_per_atom": 0.06, "unenhanced_sommerfeld_coefficient_mJ_per_K2_per_mol_of_atoms": 0.14, "density_g_per_cm3": 10.63, "volume_Å3_per_atom": 21.5, "magnetic_order": "none", "formation_energy_with_spin_orbit_eV_per_atom": -0.455, "band_gap_with_spin_orbit_eV": 0.0, "states_at_fermi_level_with_spin_orbit_per_eV_per_atom": null, "dimensions_of_bonding": 3, "is_polar": false, "nearest_neighbours_Å": {"Ir–Sn": 2.57, "Ir–In": 2.72, "Ca–Sn": 3.36}, "neighbours": {"Ca": "8 Sn (4 at 3.36 and 4 at 3.75 Å), 4 Ir at 3.36 Å and 4 In at 3.50 Å", "Ir": "4 Sn (1 at 2.57, 2 at 2.69 and 1 at 2.76 Å), 2 In at 2.72 Å, 2 Ir at 2.87 Å and 1 Ca at 3.36 Å", "In": "4 Ir at 2.72 Å, 4 Sn at 3.24 Å and 2 Ca at 3.50 Å", "Sn": "4 Ir (1 at 2.57, 2 at 2.69 and 1 at 2.76 Å), 2 In at 3.24 Å, 2 Ca at 3.36 and 3.75 Å and 5 Sn (1 at 3.50 and 4 at 3.76 Å)"}, "lowest_mixture_of_other_formulas": [{"formula": "CaIr4Sn6", "space_group": "I-42m", "share_of_atoms": 0.636, "formation_energy_eV_per_atom": -0.454, "structure_is_from": "OQMD"}, {"formula": "IrIn2", "space_group": "Fm-3m", "share_of_atoms": 0.248, "formation_energy_eV_per_atom": -0.282, "structure_is_from": "Alexandria"}, {"formula": "CaIrInSn", "space_group": "Cmc2_1", "share_of_atoms": 0.066, "formation_energy_eV_per_atom": -0.609, "structure_is_from": "OQMD"}, {"formula": "CaIr2", "space_group": "P6_3/mmc", "share_of_atoms": 0.05, "formation_energy_eV_per_atom": -0.545, "structure_is_by_analogy": true}], "energy_above_that_mixture_meV_per_atom": -47}, "notes_on_the_results": {"notes": ["The states at the Fermi level are averaged over about 0.1 eV. Its bands overlap so little that this average may be what gives it most of them, so they and the Sommerfeld coefficient are only rough.", "No lower state came from starting with parallel spins.", "Any gap is under 0.05 eV, as the valence and conduction bands touch or nearly do. They are at most 0.02 eV apart.", "With spin–orbit coupling it has no gap, as the valence and conduction bands overlap by at least 0.21 eV.", "Its bands, in r²SCAN, touch or overlap only slightly, and that functional can close a real gap.", "No value is given for the states at the Fermi level with spin–orbit coupling, since the states vary too steeply with energy there for an average to describe them."]}, "run_times": {"relaxation_and_ground_state": ["The learned potential PET-MAD, first guess at the structure, which DFT may not use (11 atoms): 20 s on 4 vCPUs (Intel Xeon).", "Our DFT code, r²SCAN single point, 3 runs (11 atoms): from 9 s (5×5×5 k-mesh, light settings) to 22 s (5×5×5 k-mesh, spin-polarised, light settings) on 4 vCPUs (Intel Xeon), summing to 48 s.", "Our DFT code, r²SCAN single point, 2 runs (11 atoms): 12 s (5×5×5 k-mesh, spin-polarised, light settings) and 17 s (7×7×7 k-mesh) on 16 vCPUs (AMD EPYC).", "Our DFT code, r²SCAN relaxation (11 atoms, 192 k-points, 5 steps): 27 s on 4 vCPUs (AMD EPYC).", "Our DFT code, r²SCAN single point with band energies, 4 runs (11 atoms, 192 k-points): from 18 s (bands at 25 k-points) to 3.2 min (bands at 309 k-points) on 4 vCPUs, summing to 4.6 min.", "Our DFT code, r²SCAN single point with density of states (11 atoms, 75 k-points, 600-point k-mesh for the density of states): 28 s on 4 vCPUs (AMD EPYC).", "Our DFT code, r²SCAN+SOC single point with density of states (11 atoms, 75 k-points, 600-point k-mesh for the density of states): 1.9 min on 4 vCPUs (Intel Xeon 6975P-C).", "Our DFT code, r²SCAN+SOC single point with band energies (11 atoms, 75 k-points, bands at 10 k-points): 36 s on 4 vCPUs (Intel Xeon 6975P-C).", "Together these used 45 vCPU-minutes."]}}